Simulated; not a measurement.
{"material": "amorphous SiO₂/largely crystalline HfO₂ with an oxide layer of 75% Gd and 25% Dy", "family": "dipole layers between amorphous silica and largely crystalline hafnia", "design": {"dopant": "Dy", "codopant": "Gd", "share": 75}, "added_cations_1e14_per_cm2": {"Dy": 1.81, "Gd": 5.44}, "method": "Learned potentials made this structure. NEP89 quenched the two films, and PET-MAD relaxed them, and then, with every mass set to 25 u, melted the middle of the stack at 5000 K, held it at 3200 K for 4.5 ps, cooled it to 1400 K in 9 ps and then to 100 K, and relaxed it. r²SCAN in VASP at 420 eV (PAW, Γ point, dipole correction) then relaxed it for up to 12 steps, towards 0.12 eV/Å. Atoms tagged 0 stayed where the potentials put them, and those tagged 2 moved as one body. A threshold shift is the vacuum step of a blank, which is the same stack with a layer of HfO₂, less this stack's. The learned potential is poor for open 4f shells, so it melted Y in place of Dy, and only the DFT relaxation tells the two apart. There Dy is trivalent, with its 4f electrons held in the core, so their levels are left out of the gap. The learned potential is poor for open 4f shells, so it melted Y in place of Gd, and only the DFT relaxation tells the two apart. There Gd is trivalent, with its 4f electrons held in the core, so their levels are left out of the gap. Our DFT code has no PAW file of Eu, Gd or Yb with 4f in the core, so VASP calculated these cells. The undoped ones are our DFT code's.", "check_against_measurements": "This method missed its check: for six elements, differences between mean shifts were 0.32 V off, where 0.25 was allowed and predicting no change gives 0.44. That supports a large change's direction, and not its size. The other quantities are unchecked. Measured with Dy alone, in other stacks: about −0.25 V from a 1 nm cap, of which an unknown share reached the interface (Van Elshocht et al., Journal of Vacuum Science and Technology B 27, 209, 2009). Measured with Gd alone, in other stacks: about −0.35 V from a cap of unknown dose, though +0.11 V without the gate's silicon overlayer (Caraveo-Frescas et al., Applied Physics Letters, 2012).", "limits": "There is no silicon channel, gate metal or fixed charge, and the layer was put at the interface by hand. The potentials have no explicit long-range electrostatics. PET-MAD's energies favour large dipoles more than r²SCAN's do, so it probably exaggerates differences between layers. The slab's free faces can set its gap. The melt's height is fixed by an assumed volume for each oxide, which the added thickness mostly repeats.", "note": "This is one small glass. Its step scatters from glass to glass by 0.6 to 1.2 V, depending on the layer, so only the mean of many is a prediction. A state's shares are of its weight inside VASP's PAW spheres, and another division would give other shares.", "caution": "Some of these results are doubtful; see the notes after them.", "zero_of_the_shifts": "The blank only adds HfO₂ to HfO₂, which should shift nothing, yet its vacuum step lies 0.26 ± 0.05 V from that of the stack with no layer, for an unknown cause. So the zero of these shifts is unsure by about that much, and those from the blank were mostly more negative than the measured ones.", "threshold_shift_of_all_cells_V": {"mean": -0.475, "standard_error": 0.069, "cells": 128, "mean_from_the_stack_with_no_layer": -0.21}, "r2SCAN": {"vacuum_step_hafnia_less_silica_eV": -0.784, "slab_gap_eV": 4.498, "highest_filled_state_shares": {"O": 0.92, "Si": 0.0, "Hf": 0.05, "Gd": 0.03, "Dy": 0.0}, "lowest_empty_state_shares": {"O": 0.14, "Si": 0.0, "Hf": 0.86, "Gd": 0.0, "Dy": 0.0}, "threshold_shift_V": -1.111, "largest_force_left_eV_per_angstrom": 0.365, "dopants": {"Dy": {"effective_coordination_number": 5.74, "oxygen_bond_angstrom": 2.288, "share_of_its_oxygens_on_Si": 0.77, "share_of_its_oxygens_on_Hf": 0.38}, "Gd": {"effective_coordination_number": 5.68, "oxygen_bond_angstrom": 2.307, "share_of_its_oxygens_on_Si": 0.48, "share_of_its_oxygens_on_Hf": 0.52}}, "Si_O_Si_bridges": 40, "oxygens_on_one_Si": 16, "O_O_bonds": 0}, "structure_from_the_learned_potentials": {"cell_angstrom": [10.5, 10.5, 29.0], "elements": "O O O O Si Si O Si Si Si Si O O Si O O O O Si O O O Si O O O Si Si O Si Si Si Si O O O O Si O O O Si O Si O O O O Si O O O O O O Si Si O Si O O O O O Si O O O O Si O O Hf O O O O O O O O O O O O O O Hf O Hf O Hf O O Hf O O O O O Hf Hf O Hf O O O O O Hf O Hf Hf Hf O Hf O Hf O Hf O O O O O O Hf Hf Hf O Hf O O O Hf Hf Hf O O O O Hf Hf O Gd O O Gd O O Gd O Gd Gd Dy Gd Dy O O O O O O O", "tags": "11100110101111110100100100100100010101110111101110000011010011101010010111211112112221122211221212112121222222211222121212121112221211212112111211111111111111111111", "positions_angstrom": [[1.366, 5.065, 11.054], [1.861, 8.539, 11.205], [0.569, 3.947, 13.23], [1.158, 9.436, 7.139], [10.282, 9.322, 7.945], [8.932, 8.301, 12.699], [9.246, 2.191, 12.36], [3.871, 9.848, 6.453], [1.916, 4.503, 12.45], [7.702, 5.45, 6.405], [3.789, 0.247, 9.458], [4.214, 7.009, 10.804], [0.768, 6.929, 9.411], [5.158, 5.905, 16.021], [4.325, 9.501, 10.374], [9.7, 7.799, 11.341], [6.388, 6.367, 6.206], [6.541, 4.34, 12.534], [8.786, 3.986, 8.798], [4.925, 8.612, 6.283], [10.255, 4.459, 9.152], [4.45, 1.598, 8.775], [5.206, 7.167, 6.966], [10.455, 0.977, 14.361], [5.641, 7.363, 8.531], [8.546, 9.056, 5.365], [3.562, 8.414, 11.334], [4.771, 2.083, 7.261], [7.656, 3.997, 5.67], [1.042, 5.345, 9.535], [1.164, 9.407, 5.527], [3.706, 4.853, 7.861], [9.131, 0.048, 5.768], [4.766, 4.985, 9.107], [3.899, 6.18, 6.926], [7.803, 3.608, 10.04], [9.299, 10.493, 7.398], [7.398, 4.661, 11.219], [2.908, 1.206, 13.548], [9.557, 9.879, 12.693], [9.624, 7.906, 7.485], [9.186, 0.871, 13.337], [3.604, 8.705, 12.924], [3.413, 1.073, 15.236], [5.156, 1.874, 12.37], [0.422, 7.996, 5.119], [3.022, 1.023, 10.77], [7.34, 8.296, 12.957], [5.338, 6.364, 9.786], [3.931, 3.467, 7.03], [6.352, 2.299, 7.129], [4.395, 0.877, 6.218], [0.125, 0.099, 5.062], [2.744, 9.601, 5.268], [5.037, 1.089, 15.121], [9.508, 3.739, 12.89], [9.46, 7.758, 5.849], [0.057, 9.434, 9.52], [7.792, 2.586, 6.476], [8.871, 6.288, 5.629], [9.375, 7.18, 13.79], [6.713, 6.002, 10.579], [6.303, 9.558, 16.877], [8.246, 1.367, 5.486], [3.595, 1.846, 12.128], [8.867, 2.793, 7.687], [2.924, 3.311, 12.083], [2.251, 5.004, 8.56], [7.91, 5.144, 8.01], [0.47, 8.141, 10.414], [3.472, 9.816, 8.041], [7.739, 0.861, 14.069], [2.137, 2.353, 18.164], [0.554, 6.025, 19.346], [1.605, 9.418, 23.936], [5.735, 6.085, 20.031], [0.76, 5.948, 16.186], [8.302, 2.417, 16.583], [8.469, 6.122, 16.05], [6.848, 5.92, 23.938], [3.216, 9.35, 20.279], [6.196, 1.043, 19.003], [1.92, 7.668, 22.119], [9.663, 9.423, 23.886], [9.659, 5.928, 23.893], [3.292, 0.645, 18.292], [0.739, 2.42, 19.921], [5.7, 0.671, 23.507], [4.45, 4.178, 21.926], [8.292, 5.924, 22.416], [8.07, 7.68, 18.515], [4.274, 7.577, 19.805], [4.45, 0.671, 21.921], [7.175, 4.173, 22.123], [7.222, 5.826, 18.702], [7.174, 0.672, 22.122], [0.703, 3.881, 17.839], [4.406, 5.93, 23.884], [8.644, 5.902, 20.312], [8.665, 4.344, 18.308], [5.704, 4.172, 23.51], [4.483, 0.478, 19.837], [7.174, 7.672, 22.125], [4.486, 4.303, 19.838], [1.923, 0.671, 22.118], [9.702, 0.672, 21.932], [9.662, 2.422, 23.887], [6.849, 9.422, 23.938], [1.92, 4.174, 22.113], [3.038, 9.42, 22.402], [4.407, 9.423, 23.875], [10.076, 0.676, 19.831], [9.917, 7.592, 15.807], [0.457, 0.67, 23.513], [9.701, 4.174, 21.933], [5.699, 7.671, 23.511], [8.638, 3.935, 14.246], [0.458, 4.171, 23.514], [2.97, 7.5, 18.215], [0.455, 7.669, 23.517], [0.573, 9.444, 19.867], [1.604, 5.917, 23.937], [8.563, 9.449, 20.324], [1.604, 2.424, 23.93], [5.913, 4.637, 15.31], [3.608, 2.414, 20.196], [7.552, 2.438, 18.454], [3.04, 5.922, 22.405], [8.29, 9.422, 22.415], [4.407, 2.423, 23.875], [10.114, 4.219, 19.768], [6.848, 2.422, 23.934], [0.04, 8.233, 17.67], [2.738, 10.11, 15.529], [8.292, 2.422, 22.413], [9.806, 7.778, 19.672], [3.039, 2.423, 22.4], [3.534, 5.812, 16.169], [8.632, 2.471, 20.189], [9.702, 7.669, 21.932], [3.211, 5.865, 20.314], [1.971, 5.721, 17.754], [7.173, 9.547, 18.575], [4.449, 7.67, 21.923], [6.286, 2.682, 14.068], [8.69, 9.21, 15.618], [0.649, 0.845, 17.837], [6.46, 9.522, 14.824], [2.594, 5.671, 13.26], [3.209, 4.163, 18.281], [9.621, 4.302, 16.249], [8.626, 0.53, 18.364], [1.522, 9.948, 13.544], [1.911, 9.437, 18.039], [7.364, 6.026, 14.057], [9.5, 0.587, 16.331], [2.97, 7.198, 14.554], [2.71, 2.199, 16.169], [5.759, 6.344, 17.442], [8.912, 4.9, 11.881], [1.06, 8.295, 14.764], [5.439, 7.148, 14.92], [6.16, 3.859, 18.801], [5.614, 9.12, 19.708]]}, "structure_after_r2SCAN": {"cell_angstrom": [10.5, 10.5, 29.0], "elements": "O O O O Si Si O Si Si Si Si O O Si O O O O Si O O O Si O O O Si Si O Si Si Si Si O O O O Si O O O Si O Si O O O O Si O O O O O O Si Si O Si O O O O O Si O O O O Si O O Hf O O O O O O O O O O O O O O Hf O Hf O Hf O O Hf O O O O O Hf Hf O Hf O O O O O Hf O Hf Hf Hf O Hf O Hf O Hf O O O O O O Hf Hf Hf O Hf O O O Hf Hf Hf O O O O Hf Hf O Gd O O Gd O O Gd O Gd Gd Dy Gd Dy O O O O O O O", "tags": "11100110101111110100100100100100010101110111101110000011010011101010010111211112112221122211221212112121222222211222121212121112221211212112111211111111111111111111", "positions_angstrom": [[1.389, 5.141, 11.06], [2.015, 8.535, 11.076], [0.67, 3.98, 13.248], [1.158, 9.436, 7.139], [10.282, 9.322, 7.945], [9.156, 8.23, 12.704], [9.444, 2.152, 12.221], [3.871, 9.848, 6.453], [2.005, 4.506, 12.403], [7.702, 5.45, 6.405], [3.856, 0.209, 9.445], [4.297, 6.929, 10.773], [0.828, 6.941, 9.316], [5.577, 5.868, 16.014], [4.467, 9.462, 10.326], [9.919, 7.699, 11.362], [6.388, 6.367, 6.206], [6.653, 4.405, 12.546], [8.786, 3.986, 8.798], [4.925, 8.612, 6.283], [10.255, 4.481, 9.153], [4.45, 1.598, 8.775], [5.206, 7.167, 6.966], [10.746, 0.97, 14.14], [5.641, 7.363, 8.531], [8.546, 9.056, 5.365], [3.708, 8.354, 11.266], [4.771, 2.083, 7.261], [7.656, 3.997, 5.67], [1.049, 5.36, 9.527], [1.164, 9.407, 5.527], [3.706, 4.853, 7.861], [9.131, 0.048, 5.768], [4.816, 4.951, 9.066], [3.899, 6.18, 6.926], [7.833, 3.588, 10.05], [9.299, 10.493, 7.398], [7.48, 4.677, 11.21], [3.131, 1.164, 13.476], [9.738, 9.813, 12.644], [9.624, 7.906, 7.485], [9.392, 0.843, 13.246], [3.734, 8.586, 12.863], [3.674, 0.975, 15.119], [5.254, 2.019, 12.231], [0.422, 7.996, 5.119], [3.091, 0.922, 10.779], [7.571, 8.178, 12.942], [5.414, 6.312, 9.75], [3.931, 3.467, 7.03], [6.352, 2.299, 7.129], [4.395, 0.877, 6.218], [0.125, 0.099, 5.062], [2.744, 9.601, 5.268], [5.294, 0.915, 14.964], [9.631, 3.678, 12.807], [9.46, 7.758, 5.849], [0.077, 9.426, 9.52], [7.792, 2.586, 6.476], [8.871, 6.288, 5.629], [9.621, 7.154, 13.845], [6.808, 5.992, 10.516], [6.496, 9.299, 16.874], [8.246, 1.367, 5.486], [3.694, 1.856, 12.051], [8.867, 2.793, 7.687], [2.869, 3.238, 11.948], [2.251, 5.004, 8.56], [7.91, 5.144, 8.01], [0.585, 8.129, 10.355], [3.472, 9.816, 8.041], [7.934, 0.818, 13.923], [2.895, 2.257, 18.143], [1.255, 5.945, 19.171], [2.404, 9.265, 23.663], [6.594, 5.867, 19.849], [1.344, 6.008, 16.09], [9.3, 2.171, 16.415], [8.948, 5.894, 16.064], [7.647, 5.767, 23.666], [4.063, 9.194, 19.97], [6.998, 0.89, 18.689], [2.719, 7.514, 21.846], [10.462, 9.27, 23.613], [10.458, 5.774, 23.62], [4.103, 0.586, 18.046], [1.5, 2.349, 19.787], [6.499, 0.517, 23.234], [5.249, 4.024, 21.653], [9.091, 5.77, 22.144], [8.809, 7.517, 18.212], [5.182, 7.375, 19.467], [5.249, 0.517, 21.648], [7.974, 4.019, 21.85], [7.992, 5.642, 18.401], [7.974, 0.518, 21.85], [1.446, 3.792, 17.683], [5.205, 5.777, 23.611], [9.357, 5.744, 20.026], [9.427, 4.164, 18.066], [6.503, 4.019, 23.238], [5.32, 0.308, 19.566], [7.973, 7.519, 21.852], [5.309, 4.164, 19.579], [2.722, 0.517, 21.846], [10.501, 0.518, 21.66], [10.461, 2.268, 23.615], [7.648, 9.269, 23.666], [2.719, 4.021, 21.84], [3.837, 9.266, 22.13], [5.206, 9.27, 23.603], [10.823, 0.518, 19.628], [10.265, 7.491, 15.843], [1.256, 0.516, 23.241], [10.5, 4.021, 21.661], [6.498, 7.518, 23.238], [8.787, 3.81, 14.175], [1.257, 4.017, 23.242], [3.672, 7.326, 18.033], [1.254, 7.516, 23.244], [1.324, 9.274, 19.765], [2.403, 5.763, 23.664], [9.292, 9.291, 20.058], [2.404, 2.27, 23.657], [6.338, 4.581, 15.358], [4.388, 2.265, 19.947], [8.379, 2.263, 18.197], [3.839, 5.768, 22.133], [9.089, 9.269, 22.142], [5.206, 2.269, 23.602], [10.845, 4.092, 19.542], [7.648, 2.268, 23.662], [0.68, 8.355, 17.477], [2.931, 10.05, 15.429], [9.091, 2.268, 22.14], [10.52, 7.69, 19.468], [3.838, 2.27, 22.128], [3.971, 5.676, 16.012], [9.402, 2.311, 19.946], [10.501, 7.515, 21.66], [4.047, 5.732, 20.049], [2.635, 5.574, 17.641], [7.907, 9.386, 18.212], [5.248, 7.517, 21.65], [6.496, 2.627, 13.972], [9.022, 9.139, 15.813], [1.459, 0.728, 17.88], [6.738, 9.446, 14.823], [2.77, 5.588, 13.241], [3.959, 4.043, 18.091], [10.343, 4.114, 15.964], [9.393, 0.35, 18.15], [1.758, 9.879, 13.284], [2.734, 9.309, 17.988], [7.688, 5.933, 14.075], [10.538, 0.269, 16.25], [3.107, 7.103, 14.582], [3.062, 2.146, 16.038], [6.168, 6.268, 17.484], [9.02, 4.882, 11.847], [1.235, 8.317, 14.63], [5.853, 7.099, 14.927], [6.948, 3.692, 18.485], [6.494, 8.969, 19.549]]}, "notes_on_the_results": {"known_limit": "Where our DFT code holds a lanthanide's 4f shell in the core, it uses pslibrary's PAW files with an added f projector. That projector was set by agreement with VASP, so a repeat in VASP isn't wholly independent. "}, "run_times": ["melt and quench of 2 cells with the learned potential PET-MAD, 64 runs (164 atoms): 1,963 to 4,196 s each on 4 vCPUs (AMD EPYC, Intel Xeon).", "r²SCAN relaxation in VASP, 128 runs (164 atoms): 984 to 3,728 s each on 16 vCPUs (AMD EPYC, Intel Xeon).", "HSE06 single point in VASP, 4 runs (164 atoms): 1,331 to 1,927 s each on 16 vCPUs (AMD EPYC, Intel Xeon)."]}